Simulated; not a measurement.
{"formula": "MgB9N", "space_group": "R-3m", "property": "surface energy and band edges", "of": {"face": "(0 1 -1 2)", "termination": "Mg (out of MgN), with N (out of MgN) at 0.90 Å and B at 1.10 Å beneath it as cut"}, "method": {"name": "r²SCAN on a slab, with HSE06 for the band edges that are marked so", "program": "dft", "known_error": "In our tests on ten faces, ionisation energies were on average 0.4 eV off in HSE06 and 0.8 in r²SCAN, and up to 1.1 and 1.7 too low (MgO), and seven faces' affinities 0.3 and 0.4 eV off on average, and up to 0.9 and 1.2; the surface energy is untested."}, "notes": ["The band edges given are the crystal's own.", "Broken B–B and B–N bonds may be left dangling, and a face that rebonds can have a far lower energy and other band edges.", "The surface stress is rough: in our test on one face of a metal, it went from 0.8 to 1.9 N/m with the mesh and the thickness.", "The cut isn't flat, but goes round some atoms.", "The cut breaks 5.0 B–B (1.69 Å) and 5.0 B–N (1.52 Å) bonds per nm², for the two new faces together.", "The slab is bare and stoichiometric. A learned potential (PET-OMat) chose its cut and starting positions, from which r²SCAN relaxed it, with its middle held. A reconstruction may have been missed.", "The remaining notes are on the crystal's structure and ground state.", "The gap in r²SCAN is typically 20 to 30% too narrow, by our tests."], "caution": "Some of these results are doubtful; see the notes after them.", "structure": {"cell": {"a": 5.478, "c": 19.987}, "sites": [["Mg", "6c", 0, 0, 0.1959], ["B", "18h", 0.1059, 0.8941, 0.5361], ["B", "18h", 0.1078, 0.8922, 0.0676], ["B", "18h", 0.1562, 0.8438, 0.6827], ["N", "6c", 0, 0, 0.3004]], "relaxed_in": "r²SCAN", "starting_structure": "a measured one from the Crystallography Open Database", "slab": {"atoms": 110, "thickness_A": 21.4, "surface_cell": {"a": 5.48, "b": 7.37, "gamma": 90.0}}}, "values": {"surface_energy_J_per_m2": 3.48, "ionisation_energy_eV": 4.87, "electron_affinity_eV": 2.98, "ionisation_energy_hse06_eV": 5.14, "electron_affinity_hse06_eV": 2.77, "work_function_eV": 4.28, "gap_at_face_eV": 0.0, "tensile_surface_stress_averaged_over_directions_N_per_m": -2.6, "outer_atoms_move_out_from_slab_middle_A": {"Mg": -0.42}}, "ground_state": {"method": "r²SCAN", "program": "dft", "energy_above_hull_meV_per_atom": 0, "magnetic_order": "none"}, "notes_on_the_results": {"notes": ["The face has states of its own at the Fermi level. Moments or a larger reconstruction could open a gap and lower the energy.", "HSE06 was run on a mesh that is coarse for a slab with no gap, so its band edges are less sure.", "Another cut of this face gives 3.59 J/m²."]}, "run_times": {"this_property": ["The learned potential PET-OMat, first guess at the structure, which DFT may not use (22 atoms): 8 s on 4 vCPUs (AMD EPYC).", "The learned potential PET-OMat, screening and relaxations of candidate slabs, 4 runs: from 57 s (at most 128 atoms, 1 face) to 4.9 min (at most 128 atoms, 11 faces) on 16 vCPUs (Intel Xeon), summing to 9.5 min.", "r²SCAN relaxation in a fixed cell, 11 runs (cell with vacuum): from 16 s (44 atoms, 9 k-points, 5 steps) to 5.8 min (110 atoms, 35 k-points, 4 steps) on 16 vCPUs, summing to 22 min.", "r²SCAN single point, 14 runs: from 9 s (44 atoms, 100 k-points, cell with vacuum) to 4.0 min (110 atoms, 80 k-points, cell with vacuum) on 16 vCPUs, summing to 11 min.", "r²SCAN single point, 2 runs: 13 s (22 atoms, 192 k-points) and 17 s (44 atoms, 16 k-points, cell with vacuum) on 4 vCPUs (AMD EPYC).", "HSE06 single point with band energies (22 atoms, 108 k-points, bands at 3 k-points): 49 s on 16 vCPUs (AMD EPYC).", "r²SCAN single point with band energies, 2 runs (22 atoms, bands at 1 k-point): 3 s (50 k-points) and 4 s (108 k-points) on 4 vCPUs (AMD EPYC).", "r²SCAN single point with band energies (110 atoms, 24 k-points, bands at 22 k-points, cell with vacuum): 2.3 min on 16 vCPUs (AMD EPYC).", "HSE06 single point, 4 runs (cell with vacuum): from 66 s (44 atoms, 16 k-points) to 15 min (66 atoms, 16 k-points) on 16 vCPUs (AMD EPYC), summing to 35 min.", "Together these used 22 vCPU-hours.", "These runs were for 4 cuts of its faces together."]}}